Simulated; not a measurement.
{"material": "amorphous B₀.₇Sc₀.₃O₀.₉₁N₀.₃₉ on GaN", "family": "amorphous insulators on GaN and silicon carbide", "design": {"channel": "GaN", "host": "B", "guest": "Sc", "share": 0.3, "nitrogen": 0.3}, "what": "one periodic stack of amorphous B₀.₇Sc₀.₃O₀.₉₁N₀.₃₉ and GaN(0001), with two interfaces", "formula": "Ga120Sc18B42H18N146O60", "method": "Quenched from the melt with the learned potential PET-MAD, and partly relaxed in r²SCAN with the channel's inner planes held. The barriers use this stack's line-up, HSE06 edges for the channel, and dielectric-dependent PBE0 edges for the vibrating glass. The channel is two mirrored halves, whose backs are capped with hydrogen and face each other across a gap.", "check_against_measurements": {"summary": "Barriers for holes were compared with 18 photoemission values from three groups, mostly of simple oxides on GaN. A change of insulator within one group's values was 0.63 eV off, against 1.03 eV for predicting no change, but among the metal oxides alone it was hardly better than predicting no change. Barriers for electrons failed the same check (1.6 eV off, no better than no change), and oxynitrides, the interface's own dipole and the other properties are unchecked.", "properties": {"barrier for holes": {"bar": "missed, with an error in a change of 0.63 eV, where 0.5 was allowed and predicting no change gives 1.03", "least_change_taken_as_resolved": "0.65 eV"}}, "failed": {"barrier for electrons": "an error in a change of 1.63 eV, against a bar of 0.50 and 1.60 for predicting no change"}}, "known_limit": "Against 12 measured cases on GaN and SiC, ten of this method's conduction edges were within about 0.8 eV, as often high as low. MgO's was about 3 eV too low, and that of an oxide of Al and Ti 1.5 eV too high. So a change in the barrier for electrons between insulators was no better than predicting none.", "caveats": ["By our own rule, a cell is partly crystallised if its cations' strongest Bragg peak is over half a perfect crystal's. Glassy ones have 0.15 to 0.4 of it, and some lie between.", "The hybrid's gaps of these glasses can miss those of real films by about 2 eV either way. Silica's is 9.9 eV against a measured 8.9 (Afanas'ev and Stesmans, 2000), and MgO's barriers on GaN are 2.3 eV for holes and 0.1 for electrons, against a measured 1.2 and 2.8 (Supardan and colleagues, 2019)."], "quench_ps": 13.8, "partly_crystallised": false, "strongest_bragg_peak_of_the_cations": 0.188, "barriers_ev": {"electrons": 3.219, "holes": -0.191}, "r2scan_gap_at_one_k_point_ev": 0.823, "largest_force_left_ev_angstrom": 0.091, "structure_from_learned_potential": {"lattice_angstrom": [[9.567, 5.524, 0.0], [-9.567, 5.524, 0.0], [0.0, 0.0, 46.921]], "sites_fractional": [["Ga", 0.9884, 0.4962, 0.6004], ["Ga", 0.1604, 0.8253, 0.5971], ["Ga", 0.9911, 0.9947, 0.5978], ["Ga", 0.1618, 0.3313, 0.5976], ["Ga", 0.326, 0.6599, 0.5942], ["Ga", 0.3227, 0.1565, 0.5969], ["Ga", 0.4818, 0.481, 0.6009], ["Ga", 0.6632, 0.8335, 0.5986], ["Ga", 0.4939, 0.9891, 0.5982], ["Ga", 0.6613, 0.3279, 0.5964], ["Ga", 0.828, 0.6639, 0.5951], ["Ga", 0.8291, 0.1625, 0.5905], ["N", 0.1564, 0.6588, 0.5833], ["N", 0.3304, 0.9935, 0.5846], ["N", 0.1574, 0.1617, 0.5848], ["N", 0.3303, 0.4951, 0.583], ["N", 0.4959, 0.8265, 0.5835], ["N", 0.4927, 0.3247, 0.5842], ["N", 0.6539, 0.6583, 0.5869], ["N", 0.8298, 0.9959, 0.5827], ["N", 0.6591, 0.1578, 0.5844], ["N", 0.8272, 0.4951, 0.584], ["N", 0.9978, 0.8338, 0.5834], ["N", 0.9936, 0.3316, 0.5841], ["Ga", 0.1648, 0.6657, 0.5422], ["Ga", 0.3331, 0.9991, 0.5426], ["Ga", 0.1653, 0.1662, 0.5427], ["Ga", 0.3341, 0.4994, 0.5421], ["Ga", 0.4999, 0.8327, 0.5421], ["Ga", 0.4988, 0.3332, 0.5426], ["Ga", 0.6634, 0.6648, 0.5435], ["Ga", 0.8334, 0.9981, 0.5412], ["Ga", 0.6641, 0.1654, 0.5417], ["Ga", 0.8339, 0.4995, 0.5423], ["Ga", 0.0007, 0.8341, 0.5421], ["Ga", 0.0014, 0.3356, 0.542], ["N", 0.0, 0.5, 0.529], ["N", 0.1667, 0.8333, 0.529], ["N", 0.0, 0.0, 0.529], ["N", 0.1667, 0.3333, 0.529], ["N", 0.3333, 0.6667, 0.529], ["N", 0.3333, 0.1667, 0.529], ["N", 0.5, 0.5, 0.529], ["N", 0.6667, 0.8333, 0.529], ["N", 0.5, 0.0, 0.529], ["N", 0.6667, 0.3333, 0.529], ["N", 0.8333, 0.6667, 0.529], ["N", 0.8333, 0.1667, 0.529], ["Ga", 0.0, 0.5, 0.4873], ["Ga", 0.1667, 0.8333, 0.4873], ["Ga", 0.0, 0.0, 0.4873], ["Ga", 0.1667, 0.3333, 0.4873], ["Ga", 0.3333, 0.6667, 0.4873], ["Ga", 0.3333, 0.1667, 0.4873], ["Ga", 0.5, 0.5, 0.4873], ["Ga", 0.6667, 0.8333, 0.4873], ["Ga", 0.5, 0.0, 0.4873], ["Ga", 0.6667, 0.3333, 0.4873], ["Ga", 0.8333, 0.6667, 0.4873], ["Ga", 0.8333, 0.1667, 0.4873], ["N", 0.1667, 0.6667, 0.4736], ["N", 0.3333, 1.0, 0.4736], ["N", 0.1667, 0.1667, 0.4736], ["N", 0.3333, 0.5, 0.4736], ["N", 0.5, 0.8333, 0.4736], ["N", 0.5, 0.3333, 0.4736], ["N", 0.6667, 0.6667, 0.4736], ["N", 0.8333, 1.0, 0.4736], ["N", 0.6667, 0.1667, 0.4736], ["N", 0.8333, 0.5, 0.4736], ["N", 0.0, 0.8333, 0.4736], ["N", 1.0, 0.3333, 0.4736], ["Ga", 0.1667, 0.6667, 0.4319], ["Ga", 0.3333, 1.0, 0.4319], ["Ga", 0.1667, 0.1667, 0.4319], ["Ga", 0.3333, 0.5, 0.4319], ["Ga", 0.5, 0.8333, 0.4319], ["Ga", 0.5, 0.3333, 0.4319], ["Ga", 0.6667, 0.6667, 0.4319], ["Ga", 0.8333, 1.0, 0.4319], ["Ga", 0.6667, 0.1667, 0.4319], ["Ga", 0.8333, 0.5, 0.4319], ["Ga", 0.0, 0.8333, 0.4319], ["Ga", 1.0, 0.3333, 0.4319], ["N", 0.0, 0.5, 0.4183], ["N", 0.1667, 0.8333, 0.4183], ["N", 0.0, 0.0, 0.4183], ["N", 0.1667, 0.3333, 0.4183], ["N", 0.3333, 0.6667, 0.4183], ["N", 0.3333, 0.1667, 0.4183], ["N", 0.5, 0.5, 0.4183], ["N", 0.6667, 0.8333, 0.4183], ["N", 0.5, 0.0, 0.4183], ["N", 0.6667, 0.3333, 0.4183], ["N", 0.8333, 0.6667, 0.4183], ["N", 0.8333, 0.1667, 0.4183], ["Ga", 0.0, 0.5, 0.3766], ["Ga", 0.1667, 0.8333, 0.3766], ["Ga", 0.0, 0.0, 0.3766], ["Ga", 0.1667, 0.3333, 0.3766], ["Ga", 0.3333, 0.6667, 0.3766], ["Ga", 0.3333, 0.1667, 0.3766], ["Ga", 0.5, 0.5, 0.3766], ["Ga", 0.6667, 0.8333, 0.3766], ["Ga", 0.5, 0.0, 0.3766], ["Ga", 0.6667, 0.3333, 0.3766], ["Ga", 0.8333, 0.6667, 0.3766], ["Ga", 0.8333, 0.1667, 0.3766], ["N", 0.1667, 0.6667, 0.3629], ["N", 0.3333, 1.0, 0.3629], ["N", 0.1667, 0.1667, 0.3629], ["N", 0.3333, 0.5, 0.3629], ["N", 0.5, 0.8333, 0.3629], ["N", 0.5, 0.3333, 0.3629], ["N", 0.6667, 0.6667, 0.3629], ["N", 0.8333, 1.0, 0.3629], ["N", 0.6667, 0.1667, 0.3629], ["N", 0.8333, 0.5, 0.3629], ["N", 0.0, 0.8333, 0.3629], ["N", 1.0, 0.3333, 0.3629], ["H", 0.3333, 1.0, 0.3412], ["H", 0.1667, 0.1667, 0.3412], ["H", 0.3333, 0.5, 0.3412], ["H", 0.5, 0.8333, 0.3412], ["H", 0.6667, 0.6667, 0.3412], ["H", 0.6667, 0.1667, 0.3412], ["H", 0.8333, 0.5, 0.3412], ["H", 0.0, 0.8333, 0.3412], ["H", 1.0, 0.3333, 0.3412], ["Ga", 0.0046, 0.5119, 0.0007], ["Ga", 0.1713, 0.8472, 0.9984], ["Ga", 0.0069, 0.0089, 0.0003], ["Ga", 0.1721, 0.3418, 0.0052], ["Ga", 0.3364, 0.6716, 0.998], ["Ga", 0.3408, 0.1767, 0.0011], ["Ga", 0.5064, 0.5104, 0.9988], ["Ga", 0.668, 0.8424, 0.0037], ["Ga", 0.5063, 0.0068, 0.0022], ["Ga", 0.6752, 0.3411, 0.9991], ["Ga", 0.8385, 0.6779, 0.999], ["Ga", 0.8407, 0.1736, 0.0013], ["N", 0.1735, 0.6793, 0.0124], ["N", 0.3405, 0.0102, 0.0138], ["N", 0.1732, 0.1739, 0.0151], ["N", 0.3419, 0.5096, 0.0142], ["N", 0.4973, 0.835, 0.0148], ["N", 0.5085, 0.3429, 0.0119], ["N", 0.6698, 0.6742, 0.0137], ["N", 0.8402, 0.0073, 0.0138], ["N", 0.6732, 0.175, 0.0143], ["N", 0.8359, 0.5092, 0.0132], ["N", 0.003, 0.8414, 0.014], ["N", 0.0032, 0.3434, 0.0148], ["Ga", 0.1684, 0.6691, 0.0546], ["Ga", 0.3337, 0.0007, 0.0554], ["Ga", 0.1674, 0.1666, 0.0563], ["Ga", 0.336, 0.5029, 0.0557], ["Ga", 0.4983, 0.8325, 0.056], ["Ga", 0.5015, 0.3347, 0.0549], ["Ga", 0.6673, 0.6668, 0.0554], ["Ga", 0.8351, 0.0013, 0.0559], ["Ga", 0.6675, 0.168, 0.0557], ["Ga", 0.8336, 0.5013, 0.0551], ["Ga", 0.0003, 0.8338, 0.0552], ["Ga", 0.9996, 0.3348, 0.0562], ["N", 0.0, 0.5, 0.069], ["N", 0.1667, 0.8333, 0.069], ["N", 0.0, 0.0, 0.069], ["N", 0.1667, 0.3333, 0.069], ["N", 0.3333, 0.6667, 0.069], ["N", 0.3333, 0.1667, 0.069], ["N", 0.5, 0.5, 0.069], ["N", 0.6667, 0.8333, 0.069], ["N", 0.5, 0.0, 0.069], ["N", 0.6667, 0.3333, 0.069], ["N", 0.8333, 0.6667, 0.069], ["N", 0.8333, 0.1667, 0.069], ["Ga", 0.0, 0.5, 0.1107], ["Ga", 0.1667, 0.8333, 0.1107], ["Ga", 0.0, 0.0, 0.1107], ["Ga", 0.1667, 0.3333, 0.1107], ["Ga", 0.3333, 0.6667, 0.1107], ["Ga", 0.3333, 0.1667, 0.1107], ["Ga", 0.5, 0.5, 0.1107], ["Ga", 0.6667, 0.8333, 0.1107], ["Ga", 0.5, 0.0, 0.1107], ["Ga", 0.6667, 0.3333, 0.1107], ["Ga", 0.8333, 0.6667, 0.1107], ["Ga", 0.8333, 0.1667, 0.1107], ["N", 0.1667, 0.6667, 0.1243], ["N", 0.3333, 1.0, 0.1243], ["N", 0.1667, 0.1667, 0.1243], ["N", 0.3333, 0.5, 0.1243], ["N", 0.5, 0.8333, 0.1243], ["N", 0.5, 0.3333, 0.1243], ["N", 0.6667, 0.6667, 0.1243], ["N", 0.8333, 1.0, 0.1243], ["N", 0.6667, 0.1667, 0.1243], ["N", 0.8333, 0.5, 0.1243], ["N", 0.0, 0.8333, 0.1243], ["N", 1.0, 0.3333, 0.1243], ["Ga", 0.1667, 0.6667, 0.1661], ["Ga", 0.3333, 1.0, 0.1661], ["Ga", 0.1667, 0.1667, 0.1661], ["Ga", 0.3333, 0.5, 0.1661], ["Ga", 0.5, 0.8333, 0.1661], ["Ga", 0.5, 0.3333, 0.1661], ["Ga", 0.6667, 0.6667, 0.1661], ["Ga", 0.8333, 1.0, 0.1661], ["Ga", 0.6667, 0.1667, 0.1661], ["Ga", 0.8333, 0.5, 0.1661], ["Ga", 0.0, 0.8333, 0.1661], ["Ga", 1.0, 0.3333, 0.1661], ["N", 0.0, 0.5, 0.1797], ["N", 0.1667, 0.8333, 0.1797], ["N", 0.0, 0.0, 0.1797], ["N", 0.1667, 0.3333, 0.1797], ["N", 0.3333, 0.6667, 0.1797], ["N", 0.3333, 0.1667, 0.1797], ["N", 0.5, 0.5, 0.1797], ["N", 0.6667, 0.8333, 0.1797], ["N", 0.5, 0.0, 0.1797], ["N", 0.6667, 0.3333, 0.1797], ["N", 0.8333, 0.6667, 0.1797], ["N", 0.8333, 0.1667, 0.1797], ["Ga", 0.0, 0.5, 0.2214], ["Ga", 0.1667, 0.8333, 0.2214], ["Ga", 0.0, 0.0, 0.2214], ["Ga", 0.1667, 0.3333, 0.2214], ["Ga", 0.3333, 0.6667, 0.2214], ["Ga", 0.3333, 0.1667, 0.2214], ["Ga", 0.5, 0.5, 0.2214], ["Ga", 0.6667, 0.8333, 0.2214], ["Ga", 0.5, 0.0, 0.2214], ["Ga", 0.6667, 0.3333, 0.2214], ["Ga", 0.8333, 0.6667, 0.2214], ["Ga", 0.8333, 0.1667, 0.2214], ["N", 0.1667, 0.6667, 0.2351], ["N", 0.3333, 1.0, 0.2351], ["N", 0.1667, 0.1667, 0.2351], ["N", 0.3333, 0.5, 0.2351], ["N", 0.5, 0.8333, 0.2351], ["N", 0.5, 0.3333, 0.2351], ["N", 0.6667, 0.6667, 0.2351], ["N", 0.8333, 1.0, 0.2351], ["N", 0.6667, 0.1667, 0.2351], ["N", 0.8333, 0.5, 0.2351], ["N", 0.0, 0.8333, 0.2351], ["N", 1.0, 0.3333, 0.2351], ["H", 0.3333, 1.0, 0.2568], ["H", 0.1667, 0.1667, 0.2568], ["H", 0.3333, 0.5, 0.2568], ["H", 0.5, 0.8333, 0.2568], ["H", 0.6667, 0.6667, 0.2568], ["H", 0.6667, 0.1667, 0.2568], ["H", 0.8333, 0.5, 0.2568], ["H", 0.0, 0.8333, 0.2568], ["H", 1.0, 0.3333, 0.2568], ["O", 0.9949, 0.0834, 0.9066], ["O", 0.5308, 0.993, 0.9638], ["N", 0.1412, 0.5716, 0.6885], ["B", 0.2657, 0.4814, 0.9011], ["B", 0.1615, 0.5055, 0.6378], ["O", 0.1716, 0.9562, 0.913], ["Sc", 0.3069, 0.3664, 0.8572], ["N", 0.4864, 0.2721, 0.6714], ["O", 0.2692, 0.8988, 0.7347], ["B", 0.2332, 0.5408, 0.7464], ["O", 0.8974, 0.7145, 0.6799], ["O", 0.5132, 0.8274, 0.6769], ["O", 0.5744, 0.3519, 0.7167], ["N", 0.711, 0.56, 0.7532], ["O", 0.0433, 0.2276, 0.7595], ["O", 0.3875, 0.2111, 0.773], ["O", 0.2037, 0.4587, 0.8742], ["B", 0.3322, 0.5304, 0.7977], ["B", 0.6029, 0.3891, 0.8333], ["Sc", 0.0183, 0.2258, 0.9354], ["B", 0.9659, 0.2788, 0.8721], ["B", 0.507, 0.2334, 0.7002], ["O", 0.8753, 0.2817, 0.7849], ["O", 0.1687, 0.3645, 0.9662], ["O", 0.2961, 0.1375, 0.6365], ["O", 0.8731, 0.6979, 0.6324], ["B", 0.1239, 0.6335, 0.7156], ["O", 0.752, 0.8972, 0.9068], ["Sc", 0.7598, 0.5611, 0.8847], ["B", 0.7782, 0.2536, 0.9568], ["B", 0.5771, 0.0948, 0.7307], ["B", 0.1824, 0.0562, 0.9581], ["O", 0.5235, 0.5201, 0.9585], ["Sc", 0.066, 0.8885, 0.6627], ["N", 0.4133, 0.4004, 0.6399], ["B", 0.5271, 0.6801, 0.8306], ["B", 0.1431, 0.8611, 0.9344], ["Sc", 0.3602, 0.1705, 0.8207], ["Sc", 0.5045, 0.4706, 0.6868], ["Sc", 0.6018, 0.3357, 0.7666], ["Sc", 0.5765, 0.7499, 0.881], ["O", 0.4656, 0.5897, 0.8532], ["Sc", 0.6315, 0.8323, 0.7146], ["B", 0.0524, 0.2955, 0.7342], ["Sc", 0.0396, 0.2445, 0.8022], ["B", 0.3326, 0.9747, 0.7099], ["O", 0.8937, 0.9757, 0.8647], ["B", 0.3894, 0.259, 0.6489], ["O", 0.4832, 0.9315, 0.637], ["O", 0.8308, 0.699, 0.9604], ["O", 0.6419, 0.6322, 0.9017], ["O", 0.6218, 0.3811, 0.9144], ["B", 0.9906, 0.5901, 0.9384], ["O", 0.1612, 0.443, 0.9236], ["O", 0.8396, 0.9446, 0.7301], ["B", 0.6423, 0.6308, 0.7405], ["B", 0.0299, 0.7099, 0.8718], ["O", 0.9487, 0.9716, 0.6387], ["O", 0.1557, 0.0491, 0.7564], ["O", 0.0059, 0.5289, 0.9618], ["B", 0.2097, 0.4832, 0.6969], ["Sc", 0.3004, 0.7906, 0.6612], ["O", 0.8352, 0.4732, 0.7777], ["O", 0.2842, 0.7373, 0.8421], ["O", 0.6601, 0.3069, 0.6349], ["O", 0.6514, 0.6378, 0.7098], ["N", 0.1736, 0.9205, 0.9621], ["O", 0.6708, 0.8681, 0.7868], ["N", 0.8482, 0.1868, 0.9598], ["B", 0.8382, 0.6003, 0.7693], ["B", 0.91, 0.0755, 0.8437], ["O", 0.1438, 0.83, 0.8579], ["O", 0.2866, 0.6374, 0.634], ["O", 0.0168, 0.489, 0.8095], ["O", 0.0207, 0.6628, 0.7207], ["O", 0.2456, 0.4382, 0.8187], ["B", 0.7322, 0.4, 0.9307], ["O", 0.3145, 0.1823, 0.9591], ["O", 0.7187, 0.4857, 0.8462], ["O", 0.0297, 0.963, 0.7016], ["B", 0.6274, 0.3691, 0.6555], ["N", 0.3664, 0.8487, 0.7766], ["O", 0.2643, 0.5174, 0.7728], ["N", 0.5681, 0.6959, 0.7501], ["N", 0.0091, 0.5715, 0.8729], ["O", 0.882, 0.4475, 0.6841], ["Sc", 0.1413, 0.5411, 0.8431], ["O", 0.256, 0.9242, 0.6856], ["B", 0.9059, 0.9591, 0.7049], ["N", 0.3162, 0.6284, 0.957], ["O", 0.063, 0.0689, 0.9612], ["Sc", 0.6937, 0.7188, 0.9406], ["B", 0.5622, 0.9019, 0.9528], ["B", 0.2952, 0.8023, 0.7511], ["B", 0.2162, 0.4858, 0.9509], ["B", 0.5675, 0.7339, 0.7795], ["N", 0.8704, 0.4987, 0.9184], ["O", 0.4715, 0.3507, 0.844], ["N", 0.1769, 0.4272, 0.7261], ["N", 0.6901, 0.5103, 0.6642], ["O", 0.9376, 0.7506, 0.8808], ["N", 0.3328, 0.9636, 0.8232], ["N", 0.3097, 0.4639, 0.681], ["O", 0.9465, 0.7309, 0.7717], ["B", 0.7231, 0.9076, 0.8149], ["B", 0.8721, 0.9863, 0.8942], ["O", 0.6464, 0.8527, 0.964], ["N", 0.4766, 0.6369, 0.8015], ["N", 0.8555, 0.0368, 0.8163], ["Sc", 0.4429, 0.3595, 0.9322], ["N", 0.9976, 0.2251, 0.8497], ["Sc", 0.8029, 0.5406, 0.7074], ["B", 0.2427, 0.1495, 0.7743], ["Sc", 0.0967, 0.9851, 0.878], ["N", 0.6925, 0.9017, 0.6371], ["N", 0.1742, 0.383, 0.636], ["O", 0.2325, 0.1477, 0.8563], ["N", 0.9202, 0.3241, 0.8934], ["O", 0.9298, 0.2381, 0.7194], ["B", 0.8162, 0.6363, 0.6574], ["B", 0.5689, 0.8898, 0.6513], ["B", 0.3869, 0.6972, 0.9311], ["O", 0.5913, 0.3082, 0.8098], ["O", 0.6141, 0.9937, 0.7292], ["B", 0.2973, 0.4167, 0.6521], ["O", 0.1706, 0.8265, 0.6365], ["O", 0.4952, 0.8327, 0.9276], ["O", 0.0874, 0.72, 0.9286], ["N", 0.0286, 0.501, 0.6399], ["B", 0.9109, 0.4167, 0.7915], ["O", 0.6574, 0.2004, 0.7489], ["B", 0.3575, 0.9099, 0.7993], ["B", 0.003, 0.4988, 0.6702], ["Sc", 0.8165, 0.1302, 0.7525], ["O", 0.3308, 0.39, 0.9033], ["B", 0.8212, 0.9391, 0.6516], ["N", 0.7076, 0.3238, 0.9577], ["B", 0.2572, 0.8424, 0.8418], ["Sc", 0.0551, 0.8668, 0.7414], ["N", 0.6402, 0.8156, 0.8379], ["N", 0.471, 0.0965, 0.7115], ["B", 0.9371, 0.4626, 0.8937], ["N", 0.2359, 0.6684, 0.7373], ["O", 0.8164, 0.9413, 0.6814], ["O", 0.1968, 0.1796, 0.7994], ["O", 0.3704, 0.6302, 0.9054]]}, "structure_after_r2scan": {"lattice_angstrom": [[9.567, 5.524, 0.0], [-9.567, 5.524, 0.0], [0.0, 0.0, 46.921]], "sites_fractional": [["Ga", 0.9889, 0.4934, 0.6012], ["Ga", 0.1604, 0.8224, 0.5981], ["Ga", 0.9905, 0.9913, 0.5987], ["Ga", 0.1613, 0.3278, 0.5983], ["Ga", 0.326, 0.6569, 0.5951], ["Ga", 0.3226, 0.1538, 0.5973], ["Ga", 0.4816, 0.4768, 0.6014], ["Ga", 0.6626, 0.8309, 0.599], ["Ga", 0.4934, 0.9864, 0.5991], ["Ga", 0.6613, 0.3243, 0.5968], ["Ga", 0.8274, 0.6611, 0.5958], ["Ga", 0.8288, 0.1595, 0.5916], ["N", 0.1568, 0.6564, 0.5836], ["N", 0.3303, 0.9909, 0.5848], ["N", 0.157, 0.1587, 0.585], ["N", 0.3303, 0.4921, 0.5832], ["N", 0.4951, 0.824, 0.5838], ["N", 0.4929, 0.3213, 0.5842], ["N", 0.6539, 0.656, 0.5868], ["N", 0.8299, 0.9935, 0.583], ["N", 0.6588, 0.1544, 0.5844], ["N", 0.8276, 0.4928, 0.5843], ["N", 0.9978, 0.8311, 0.5838], ["N", 0.9936, 0.3289, 0.5843], ["Ga", 0.1648, 0.6655, 0.5427], ["Ga", 0.3331, 0.9987, 0.5431], ["Ga", 0.1651, 0.1659, 0.5431], ["Ga", 0.3342, 0.4992, 0.5425], ["Ga", 0.4996, 0.8323, 0.5425], ["Ga", 0.4989, 0.3328, 0.5429], ["Ga", 0.6633, 0.6644, 0.5439], ["Ga", 0.8335, 0.998, 0.5416], ["Ga", 0.6641, 0.1649, 0.5421], ["Ga", 0.834, 0.4994, 0.5427], ["Ga", 0.0008, 0.8339, 0.5426], ["Ga", 0.0012, 0.3352, 0.5425], ["N", 0.0, 0.5, 0.529], ["N", 0.1667, 0.8333, 0.529], ["N", 0.0, 0.0, 0.529], ["N", 0.1667, 0.3333, 0.529], ["N", 0.3333, 0.6667, 0.529], ["N", 0.3333, 0.1667, 0.529], ["N", 0.5, 0.5, 0.529], ["N", 0.6667, 0.8333, 0.529], ["N", 0.5, 0.0, 0.529], ["N", 0.6667, 0.3333, 0.529], ["N", 0.8333, 0.6667, 0.529], ["N", 0.8333, 0.1667, 0.529], ["Ga", 0.0, 0.5, 0.4873], ["Ga", 0.1667, 0.8333, 0.4873], ["Ga", 0.0, 0.0, 0.4873], ["Ga", 0.1667, 0.3333, 0.4873], ["Ga", 0.3333, 0.6667, 0.4873], ["Ga", 0.3333, 0.1667, 0.4873], ["Ga", 0.5, 0.5, 0.4873], ["Ga", 0.6667, 0.8333, 0.4873], ["Ga", 0.5, 0.0, 0.4873], ["Ga", 0.6667, 0.3333, 0.4873], ["Ga", 0.8333, 0.6667, 0.4873], ["Ga", 0.8333, 0.1667, 0.4873], ["N", 0.1667, 0.6667, 0.4736], ["N", 0.3333, 1.0, 0.4736], ["N", 0.1667, 0.1667, 0.4736], ["N", 0.3333, 0.5, 0.4736], ["N", 0.5, 0.8333, 0.4736], ["N", 0.5, 0.3333, 0.4736], ["N", 0.6667, 0.6667, 0.4736], ["N", 0.8333, 1.0, 0.4736], ["N", 0.6667, 0.1667, 0.4736], ["N", 0.8333, 0.5, 0.4736], ["N", 0.0, 0.8333, 0.4736], ["N", 1.0, 0.3333, 0.4736], ["Ga", 0.1667, 0.6667, 0.4319], ["Ga", 0.3333, 1.0, 0.4319], ["Ga", 0.1667, 0.1667, 0.4319], ["Ga", 0.3333, 0.5, 0.4319], ["Ga", 0.5, 0.8333, 0.4319], ["Ga", 0.5, 0.3333, 0.4319], ["Ga", 0.6667, 0.6667, 0.4319], ["Ga", 0.8333, 1.0, 0.4319], ["Ga", 0.6667, 0.1667, 0.4319], ["Ga", 0.8333, 0.5, 0.4319], ["Ga", 0.0, 0.8333, 0.4319], ["Ga", 1.0, 0.3333, 0.4319], ["N", 0.0, 0.5, 0.4183], ["N", 0.1667, 0.8333, 0.4183], ["N", 0.0, 0.0, 0.4183], ["N", 0.1667, 0.3333, 0.4183], ["N", 0.3333, 0.6667, 0.4183], ["N", 0.3333, 0.1667, 0.4183], ["N", 0.5, 0.5, 0.4183], ["N", 0.6667, 0.8333, 0.4183], ["N", 0.5, 0.0, 0.4183], ["N", 0.6667, 0.3333, 0.4183], ["N", 0.8333, 0.6667, 0.4183], ["N", 0.8333, 0.1667, 0.4183], ["Ga", 0.0, 0.5, 0.3766], ["Ga", 0.1667, 0.8333, 0.3766], ["Ga", 0.0, 0.0, 0.3766], ["Ga", 0.1667, 0.3333, 0.3766], ["Ga", 0.3333, 0.6667, 0.3766], ["Ga", 0.3333, 0.1667, 0.3766], ["Ga", 0.5, 0.5, 0.3766], ["Ga", 0.6667, 0.8333, 0.3766], ["Ga", 0.5, 0.0, 0.3766], ["Ga", 0.6667, 0.3333, 0.3766], ["Ga", 0.8333, 0.6667, 0.3766], ["Ga", 0.8333, 0.1667, 0.3766], ["N", 0.1667, 0.6667, 0.3629], ["N", 0.3333, 1.0, 0.3629], ["N", 0.1667, 0.1667, 0.3629], ["N", 0.3333, 0.5, 0.3629], ["N", 0.5, 0.8333, 0.3629], ["N", 0.5, 0.3333, 0.3629], ["N", 0.6667, 0.6667, 0.3629], ["N", 0.8333, 1.0, 0.3629], ["N", 0.6667, 0.1667, 0.3629], ["N", 0.8333, 0.5, 0.3629], ["N", 0.0, 0.8333, 0.3629], ["N", 1.0, 0.3333, 0.3629], ["H", 0.3333, 1.0, 0.3412], ["H", 0.1667, 0.1667, 0.3412], ["H", 0.3333, 0.5, 0.3412], ["H", 0.5, 0.8333, 0.3412], ["H", 0.6667, 0.6667, 0.3412], ["H", 0.6667, 0.1667, 0.3412], ["H", 0.8333, 0.5, 0.3412], ["H", 0.0, 0.8333, 0.3412], ["H", 1.0, 0.3333, 0.3412], ["Ga", 0.0051, 0.512, 0.0004], ["Ga", 0.1723, 0.846, 0.9981], ["Ga", 0.0086, 0.0085, 0.9995], ["Ga", 0.1718, 0.3408, 0.0041], ["Ga", 0.3372, 0.6703, 0.9974], ["Ga", 0.3407, 0.1762, 0.0005], ["Ga", 0.5073, 0.5097, 0.9986], ["Ga", 0.6692, 0.8419, 0.0031], ["Ga", 0.5068, 0.0059, 0.0016], ["Ga", 0.6756, 0.3406, 0.999], ["Ga", 0.8395, 0.678, 0.9986], ["Ga", 0.842, 0.1738, 0.0008], ["N", 0.1751, 0.6789, 0.0125], ["N", 0.3419, 0.0106, 0.0137], ["N", 0.1741, 0.1744, 0.015], ["N", 0.3421, 0.5085, 0.0139], ["N", 0.4985, 0.8345, 0.0147], ["N", 0.5086, 0.3419, 0.0121], ["N", 0.6707, 0.6742, 0.0137], ["N", 0.8416, 0.0075, 0.0135], ["N", 0.6739, 0.1743, 0.0142], ["N", 0.8366, 0.5092, 0.0133], ["N", 0.0043, 0.8414, 0.0139], ["N", 0.0041, 0.3437, 0.0147], ["Ga", 0.1687, 0.6693, 0.0544], ["Ga", 0.3339, 0.0008, 0.0551], ["Ga", 0.1675, 0.1669, 0.0559], ["Ga", 0.3358, 0.5025, 0.0552], ["Ga", 0.4983, 0.8324, 0.0556], ["Ga", 0.5013, 0.3345, 0.0547], ["Ga", 0.6674, 0.6669, 0.0551], ["Ga", 0.8354, 0.0014, 0.0554], ["Ga", 0.6675, 0.1679, 0.0554], ["Ga", 0.8337, 0.5015, 0.0548], ["Ga", 0.0003, 0.8339, 0.0549], ["Ga", 0.9998, 0.3349, 0.0558], ["N", 0.0, 0.5, 0.069], ["N", 0.1667, 0.8333, 0.069], ["N", 0.0, 0.0, 0.069], ["N", 0.1667, 0.3333, 0.069], ["N", 0.3333, 0.6667, 0.069], ["N", 0.3333, 0.1667, 0.069], ["N", 0.5, 0.5, 0.069], ["N", 0.6667, 0.8333, 0.069], ["N", 0.5, 0.0, 0.069], ["N", 0.6667, 0.3333, 0.069], ["N", 0.8333, 0.6667, 0.069], ["N", 0.8333, 0.1667, 0.069], ["Ga", 0.0, 0.5, 0.1107], ["Ga", 0.1667, 0.8333, 0.1107], ["Ga", 0.0, 0.0, 0.1107], ["Ga", 0.1667, 0.3333, 0.1107], ["Ga", 0.3333, 0.6667, 0.1107], ["Ga", 0.3333, 0.1667, 0.1107], ["Ga", 0.5, 0.5, 0.1107], ["Ga", 0.6667, 0.8333, 0.1107], ["Ga", 0.5, 0.0, 0.1107], ["Ga", 0.6667, 0.3333, 0.1107], ["Ga", 0.8333, 0.6667, 0.1107], ["Ga", 0.8333, 0.1667, 0.1107], ["N", 0.1667, 0.6667, 0.1243], ["N", 0.3333, 1.0, 0.1243], ["N", 0.1667, 0.1667, 0.1243], ["N", 0.3333, 0.5, 0.1243], ["N", 0.5, 0.8333, 0.1243], ["N", 0.5, 0.3333, 0.1243], ["N", 0.6667, 0.6667, 0.1243], ["N", 0.8333, 1.0, 0.1243], ["N", 0.6667, 0.1667, 0.1243], ["N", 0.8333, 0.5, 0.1243], ["N", 0.0, 0.8333, 0.1243], ["N", 1.0, 0.3333, 0.1243], ["Ga", 0.1667, 0.6667, 0.1661], ["Ga", 0.3333, 1.0, 0.1661], ["Ga", 0.1667, 0.1667, 0.1661], ["Ga", 0.3333, 0.5, 0.1661], ["Ga", 0.5, 0.8333, 0.1661], ["Ga", 0.5, 0.3333, 0.1661], ["Ga", 0.6667, 0.6667, 0.1661], ["Ga", 0.8333, 1.0, 0.1661], ["Ga", 0.6667, 0.1667, 0.1661], ["Ga", 0.8333, 0.5, 0.1661], ["Ga", 0.0, 0.8333, 0.1661], ["Ga", 1.0, 0.3333, 0.1661], ["N", 0.0, 0.5, 0.1797], ["N", 0.1667, 0.8333, 0.1797], ["N", 0.0, 0.0, 0.1797], ["N", 0.1667, 0.3333, 0.1797], ["N", 0.3333, 0.6667, 0.1797], ["N", 0.3333, 0.1667, 0.1797], ["N", 0.5, 0.5, 0.1797], ["N", 0.6667, 0.8333, 0.1797], ["N", 0.5, 0.0, 0.1797], ["N", 0.6667, 0.3333, 0.1797], ["N", 0.8333, 0.6667, 0.1797], ["N", 0.8333, 0.1667, 0.1797], ["Ga", 0.0, 0.5, 0.2214], ["Ga", 0.1667, 0.8333, 0.2214], ["Ga", 0.0, 0.0, 0.2214], ["Ga", 0.1667, 0.3333, 0.2214], ["Ga", 0.3333, 0.6667, 0.2214], ["Ga", 0.3333, 0.1667, 0.2214], ["Ga", 0.5, 0.5, 0.2214], ["Ga", 0.6667, 0.8333, 0.2214], ["Ga", 0.5, 0.0, 0.2214], ["Ga", 0.6667, 0.3333, 0.2214], ["Ga", 0.8333, 0.6667, 0.2214], ["Ga", 0.8333, 0.1667, 0.2214], ["N", 0.1667, 0.6667, 0.2351], ["N", 0.3333, 1.0, 0.2351], ["N", 0.1667, 0.1667, 0.2351], ["N", 0.3333, 0.5, 0.2351], ["N", 0.5, 0.8333, 0.2351], ["N", 0.5, 0.3333, 0.2351], ["N", 0.6667, 0.6667, 0.2351], ["N", 0.8333, 1.0, 0.2351], ["N", 0.6667, 0.1667, 0.2351], ["N", 0.8333, 0.5, 0.2351], ["N", 0.0, 0.8333, 0.2351], ["N", 1.0, 0.3333, 0.2351], ["H", 0.3333, 1.0, 0.2568], ["H", 0.1667, 0.1667, 0.2568], ["H", 0.3333, 0.5, 0.2568], ["H", 0.5, 0.8333, 0.2568], ["H", 0.6667, 0.6667, 0.2568], ["H", 0.6667, 0.1667, 0.2568], ["H", 0.8333, 0.5, 0.2568], ["H", 0.0, 0.8333, 0.2568], ["H", 1.0, 0.3333, 0.2568], ["O", 0.9887, 0.0814, 0.9063], ["O", 0.532, 0.9898, 0.9635], ["N", 0.1412, 0.5536, 0.6891], ["B", 0.2679, 0.4771, 0.9005], ["B", 0.1638, 0.5008, 0.6384], ["O", 0.1649, 0.9582, 0.9135], ["Sc", 0.3138, 0.3577, 0.858], ["N", 0.489, 0.2615, 0.6713], ["O", 0.277, 0.8763, 0.7346], ["B", 0.23, 0.5138, 0.7468], ["O", 0.9064, 0.7, 0.6802], ["O", 0.5094, 0.8192, 0.6768], ["O", 0.5822, 0.3393, 0.7164], ["N", 0.715, 0.5492, 0.7531], ["O", 0.0382, 0.1996, 0.7588], ["O", 0.3932, 0.2, 0.7722], ["O", 0.2052, 0.4472, 0.8737], ["B", 0.3306, 0.5072, 0.7978], ["B", 0.6037, 0.3724, 0.8341], ["Sc", 0.0122, 0.2335, 0.932], ["B", 0.9538, 0.2658, 0.8718], ["B", 0.5105, 0.2199, 0.7003], ["O", 0.8897, 0.2763, 0.7847], ["O", 0.1652, 0.3628, 0.9654], ["O", 0.2946, 0.1314, 0.6367], ["O", 0.8687, 0.6949, 0.633], ["B", 0.1257, 0.614, 0.7165], ["O", 0.7493, 0.8894, 0.9061], ["Sc", 0.7588, 0.5518, 0.8839], ["B", 0.7756, 0.2515, 0.9568], ["B", 0.5749, 0.0793, 0.7319], ["B", 0.183, 0.0517, 0.9574], ["O", 0.5272, 0.5158, 0.9589], ["Sc", 0.0656, 0.8821, 0.664], ["N", 0.4175, 0.3935, 0.6398], ["B", 0.5293, 0.6613, 0.8298], ["B", 0.1418, 0.8593, 0.9339], ["Sc", 0.3597, 0.1563, 0.8203], ["Sc", 0.5091, 0.4593, 0.6876], ["Sc", 0.6062, 0.3244, 0.7669], ["Sc", 0.5786, 0.7405, 0.8794], ["O", 0.4701, 0.5732, 0.853], ["Sc", 0.6273, 0.8171, 0.7153], ["B", 0.0465, 0.2705, 0.734], ["Sc", 0.0449, 0.2238, 0.8012], ["B", 0.3347, 0.9608, 0.7108], ["O", 0.892, 0.9681, 0.8642], ["B", 0.3929, 0.2513, 0.6489], ["O", 0.4827, 0.9285, 0.6375], ["O", 0.8308, 0.6982, 0.9603], ["O", 0.6428, 0.6238, 0.9013], ["O", 0.6243, 0.3766, 0.914], ["B", 0.9923, 0.5908, 0.9378], ["O", 0.1643, 0.4466, 0.9229], ["O", 0.8321, 0.9283, 0.7304], ["B", 0.6433, 0.6159, 0.7402], ["B", 0.0328, 0.7008, 0.8719], ["O", 0.9487, 0.9678, 0.6392], ["O", 0.166, 0.0329, 0.7542], ["O", 0.0112, 0.5366, 0.962], ["B", 0.2083, 0.4641, 0.6974], ["Sc", 0.301, 0.7857, 0.6622], ["O", 0.8388, 0.46, 0.7764], ["O", 0.2887, 0.7263, 0.8436], ["O", 0.6613, 0.2977, 0.6347], ["O", 0.6566, 0.6268, 0.7094], ["N", 0.177, 0.9168, 0.9617], ["O", 0.6699, 0.8464, 0.7858], ["N", 0.8482, 0.1874, 0.9597], ["B", 0.8422, 0.588, 0.7689], ["B", 0.9027, 0.0638, 0.8426], ["O", 0.151, 0.8222, 0.8595], ["O", 0.2881, 0.6331, 0.6346], ["O", 0.0231, 0.4907, 0.8087], ["O", 0.0238, 0.6457, 0.7215], ["O", 0.2459, 0.4182, 0.8194], ["B", 0.7343, 0.398, 0.9306], ["O", 0.3166, 0.1799, 0.9592], ["O", 0.7213, 0.4727, 0.8458], ["O", 0.0243, 0.9485, 0.7023], ["B", 0.6311, 0.3602, 0.6558], ["N", 0.3663, 0.8251, 0.7776], ["O", 0.2601, 0.4847, 0.7728], ["N", 0.5615, 0.6733, 0.7496], ["N", 0.0133, 0.5624, 0.8731], ["O", 0.8818, 0.4298, 0.6847], ["Sc", 0.1423, 0.5304, 0.8426], ["O", 0.2522, 0.9153, 0.6868], ["B", 0.9001, 0.9436, 0.7055], ["N", 0.321, 0.6263, 0.9566], ["O", 0.0647, 0.0641, 0.9614], ["Sc", 0.6939, 0.7156, 0.9395], ["B", 0.5634, 0.8987, 0.9522], ["B", 0.298, 0.7787, 0.7519], ["B", 0.2183, 0.485, 0.9502], ["B", 0.5637, 0.7127, 0.7789], ["N", 0.8729, 0.4937, 0.9186], ["O", 0.474, 0.327, 0.8467], ["N", 0.1711, 0.402, 0.7258], ["N", 0.6948, 0.5002, 0.6646], ["O", 0.9376, 0.7405, 0.8795], ["N", 0.3332, 0.9491, 0.823], ["N", 0.3126, 0.4511, 0.6815], ["O", 0.9507, 0.7185, 0.7717], ["B", 0.7255, 0.8879, 0.8136], ["B", 0.8697, 0.9808, 0.8937], ["O", 0.6477, 0.8496, 0.9637], ["N", 0.4745, 0.616, 0.8011], ["N", 0.8561, 0.0191, 0.8147], ["Sc", 0.4461, 0.3557, 0.9322], ["N", 0.9781, 0.2126, 0.8487], ["Sc", 0.8073, 0.527, 0.708], ["B", 0.2485, 0.1332, 0.7725], ["Sc", 0.0921, 0.9723, 0.8762], ["N", 0.6917, 0.8975, 0.6374], ["N", 0.1781, 0.3796, 0.6366], ["O", 0.2232, 0.1367, 0.8544], ["N", 0.9217, 0.3157, 0.8949], ["O", 0.922, 0.2161, 0.7199], ["B", 0.8194, 0.6267, 0.658], ["B", 0.5673, 0.8838, 0.6516], ["B", 0.3907, 0.6938, 0.9303], ["O", 0.5896, 0.2959, 0.8098], ["O", 0.6068, 0.9746, 0.7304], ["B", 0.3009, 0.4091, 0.6526], ["O", 0.1715, 0.8218, 0.637], ["O", 0.4972, 0.8295, 0.9271], ["O", 0.0861, 0.7194, 0.927], ["N", 0.0299, 0.4939, 0.6403], ["B", 0.92, 0.4103, 0.7907], ["O", 0.6562, 0.1831, 0.7504], ["B", 0.358, 0.892, 0.7995], ["B", 0.0029, 0.4841, 0.6709], ["Sc", 0.8127, 0.1124, 0.7538], ["O", 0.3308, 0.3837, 0.9042], ["B", 0.8195, 0.9309, 0.6521], ["N", 0.7063, 0.3235, 0.9581], ["B", 0.2613, 0.8313, 0.8425], ["Sc", 0.061, 0.8471, 0.741], ["N", 0.6432, 0.7972, 0.8369], ["N", 0.4716, 0.0837, 0.7122], ["B", 0.9399, 0.4564, 0.894], ["N", 0.2351, 0.6434, 0.7383], ["O", 0.8121, 0.9259, 0.6816], ["O", 0.1976, 0.1597, 0.7975], ["O", 0.3751, 0.6253, 0.9047]]}, "definitions": "The barrier for holes is the channel's valence edge less the insulator's, and that for electrons is the insulator's conduction edge less the channel's. By our own rule, the glass's valence edge passes over one filled level for every 20 anions, which in oxides usually puts it 0.2 to 0.7 eV under the highest, and with nitrogen can put it further. Its conduction edge passes over up to as many empty levels that are spread over fewer than ten atoms.", "run_times": ["r²SCAN and HSE06 on the channel's crystal (4 atoms): 11 s on 16 vCPUs (Intel Xeon).", "melt, quench and vibrations of the glass with PET-MAD, 6 runs (129 atoms): 2,625 to 3,085 s each on 4 vCPUs (AMD EPYC).", "r²SCAN relaxation of the glass in the DFT code, 6 runs (129 atoms): 164 to 560 s each on 16 vCPUs (AMD EPYC, Intel Xeon).", "levels of the glass in the DFT code, once with HSE06 and twice with dielectric-dependent PBE0, 6 runs (129 atoms): 253 to 499 s each on 16 vCPUs (AMD EPYC).", "melt and quench of the insulator on the channel with PET-MAD, 10 runs (314 atoms): 795 to 2,002 s each on 16 vCPUs (AMD EPYC, Intel Xeon).", "r²SCAN relaxation of the stack in the DFT code, 10 runs (404 atoms): 683 to 1,502 s each on 16 vCPUs (AMD EPYC, Intel Xeon)."]}